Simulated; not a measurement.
{"material": "amorphous La₀.₅Sm₀.₅O₁.₀₉N₀.₂₇ on Si", "family": "amorphous insulators on silicon, germanium and other cubic channels", "design": {"channel": "Si", "host": "La", "guest": "Sm", "share": 0.5, "nitrogen": 0.2}, "what": "one periodic stack of amorphous La₀.₅Sm₀.₅O₁.₀₉N₀.₂₇ and Si(001), with two interfaces", "formula": "La22Sm22N14O61Si88", "method": "A stack is periodic, with two abrupt interfaces on Si(001), and has no native oxide, interlayer, hydrogen or fixed charge. The insulator has just enough extra anions to take the electrons of the faces' cut bonds. The insulator was melted and quenched between the faces by the learned potential PET-MAD, with every mass set to 25 u, under restraints that keep the channel whole, its back bonds free of anions, the anions apart and the film unpolarised. Then r²SCAN relaxed it for up to about eight steps at one k-point, with the channel's inner planes held, and lined up the two sides by the potentials at their atoms. The insulator's edges are medians over 6 cells of the glass alone, which PET-MAD quenched and r²SCAN relaxed. They are from PBE0 with 1/ε∞ of exact exchange, in one snapshot of PET-MAD's zero-point and 300 K vibrations. The channel's edges are HSE06's at r²SCAN's lattice, with the valence edge raised as spin–orbit coupling raises r²SCAN's. The code is our DFT code, but for the channel's lattice and spin–orbit shift and the glass's ε∞, which are VASP's.", "check_against_measurements": {"summary": "This method failed its check, against internal photoemission from one group on 12 channels and photoemission from seven groups on silicon. Between channels, a change in the insulator's conduction edge over the channel's valence edge was 0.68 eV off (root mean square), where 0.5 was allowed and predicting no change gives 0.70. A change of insulator was 0.69 eV off for electrons, against 0.64, and 0.87 for holes, against 0.92. Without silica, both were about twice as far off as predicting no change. Against internal photoemission, the conduction edges of insulators other than silica lay 0.5 eV too low on silicon, on average, and 0.5 eV too high on germanium. Barriers for holes were 0.7 eV too high on average, and Al₂O₃'s and HfO₂'s on silicon 0.9 to 2.3 eV too high. Nine of the alloy channels weren't compared, SiGe among them. The channel's gap, which the barrier for electrons subtracts, is unchecked, as are the density, the permittivity and the bonds.", "properties": {}}, "known_limit": "Where our DFT code holds a lanthanide's 4f shell in the core, it uses pslibrary's PAW files with an added f projector. That projector was set by agreement with VASP, so a repeat in VASP isn't wholly independent.", "caveats": ["The potential feels no long-range field, and it sets where the ions near the interface end up, and so the interface's dipole. Melting eight pairs again in r²SCAN moved their mean barriers by up to 0.7 eV, and the standard errors leave that out.", "A stack has a gap if r²SCAN gives it over 0.3 eV at its one k-point. The others are averaged in, and the mean is unsound if they are the majority.", "The learned potential treated Sm as Y. DFT has Sm with its 4f shell in the core, so the edges leave out any 4f levels.", "By our own rule, a cell is partly crystallised if its cations' strongest Bragg peak is over half a perfect crystal's. Glassy ones have 0.15 to 0.4 of it, and some lie between.", "The hybrid's gaps of these glasses can miss those of real films by about 2 eV either way. Silica's is 9.9 eV against a measured 8.9 (Afanas'ev and Stesmans, 2000)."], "against_photoemission": "This very pair wasn't compared. In the check's AlLaO₃ on Si, the insulator's conduction edge over the channel's valence edge is within 0.1 eV of one group's measured value, and the barrier for holes is 0.36 eV above what follows from that group's gap of the insulator. In the check's LaLuO₃ on Si, the insulator's conduction edge over the channel's valence edge is 0.12 eV below one group's measured value, and the barrier for holes is 0.21 eV above what follows from that group's gap of the insulator. In the check's LaScO₃ on Si, the insulator's conduction edge over the channel's valence edge is 0.18 eV below one group's measured value, and the barrier for holes is within 0.1 eV of what follows from that group's gap of the insulator. Nitrogen moves the valence edge, and this design may miss by another amount.", "this_stack": {"electron_barrier_ev": 1.822, "hole_barrier_ev": 0.463, "r2scan_gap_at_one_k_point_ev": 0.018}, "mean_of_all_stacks": {"electron_barrier_ev": 1.211, "hole_barrier_ev": 1.074, "percent_with_a_gap": 90.0}, "partly_crystallised": false, "strongest_bragg_peak_of_the_cations": 0.324, "mean_atom_of_the_channel_faces": {"bonds_to_insulator_anions": 1.75, "bonds_to_insulator_cations": 0.0, "bonds_along_the_face": 0.25, "share_with_under_four_bonds": 0.0}, "largest_force_left_ev_angstrom": 0.202, "quench_ps": 14.1, "structure_from_learned_potential": {"lattice_angstrom": [[10.88, 0.0, 0.0], [0.0, 10.88, 0.0], [0.0, 0.0, 33.205]], "sites_fractional": [["Si", 0.0253, 0.0274, 0.4064], ["Si", 0.2396, 0.2284, 0.4086], ["Si", 0.9773, 0.473, 0.4137], ["Si", 0.2842, 0.8008, 0.4085], ["Si", 0.4606, 0.941, 0.4044], ["Si", 0.7549, 0.2732, 0.4119], ["Si", 0.5143, 0.5311, 0.4152], ["Si", 0.7316, 0.7317, 0.4135], ["Si", 0.1253, 0.3746, 0.3705], ["Si", 0.3792, 0.1166, 0.3685], ["Si", 0.1293, 0.8813, 0.3665], ["Si", 0.373, 0.6328, 0.3714], ["Si", 0.6198, 0.3863, 0.3711], ["Si", 0.8693, 0.1314, 0.37], ["Si", 0.6271, 0.866, 0.3675], ["Si", 0.8741, 0.6217, 0.3724], ["Si", 0.9999, 0.2512, 0.3282], ["Si", 0.2521, 0.0026, 0.3255], ["Si", 0.9993, 0.7483, 0.3296], ["Si", 0.2502, 0.5028, 0.3298], ["Si", 0.5021, 0.2516, 0.3294], ["Si", 0.7496, 0.0004, 0.3285], ["Si", 0.4988, 0.7459, 0.3269], ["Si", 0.75, 0.5017, 0.3286], ["Si", 0.125, 0.125, 0.2867], ["Si", 0.375, 0.375, 0.2867], ["Si", 0.125, 0.625, 0.2867], ["Si", 0.375, 0.875, 0.2867], ["Si", 0.625, 0.125, 0.2867], ["Si", 0.875, 0.375, 0.2867], ["Si", 0.625, 0.625, 0.2867], ["Si", 0.875, 0.875, 0.2867], ["Si", 0.0, 0.0, 0.2457], ["Si", 0.25, 0.25, 0.2457], ["Si", 0.0, 0.5, 0.2457], ["Si", 0.25, 0.75, 0.2457], ["Si", 0.5, 0.0, 0.2457], ["Si", 0.75, 0.25, 0.2457], ["Si", 0.5, 0.5, 0.2457], ["Si", 0.75, 0.75, 0.2457], ["Si", 0.125, 0.375, 0.2048], ["Si", 0.375, 0.125, 0.2048], ["Si", 0.125, 0.875, 0.2048], ["Si", 0.375, 0.625, 0.2048], ["Si", 0.625, 0.375, 0.2048], ["Si", 0.875, 0.125, 0.2048], ["Si", 0.625, 0.875, 0.2048], ["Si", 0.875, 0.625, 0.2048], ["Si", 0.0, 0.25, 0.1638], ["Si", 0.25, 0.0, 0.1638], ["Si", 0.0, 0.75, 0.1638], ["Si", 0.25, 0.5, 0.1638], ["Si", 0.5, 0.25, 0.1638], ["Si", 0.75, 0.0, 0.1638], ["Si", 0.5, 0.75, 0.1638], ["Si", 0.75, 0.5, 0.1638], ["Si", 0.125, 0.125, 0.1229], ["Si", 0.375, 0.375, 0.1229], ["Si", 0.125, 0.625, 0.1229], ["Si", 0.375, 0.875, 0.1229], ["Si", 0.625, 0.125, 0.1229], ["Si", 0.875, 0.375, 0.1229], ["Si", 0.625, 0.625, 0.1229], ["Si", 0.875, 0.875, 0.1229], ["Si", 0.0062, 0.9982, 0.0826], ["Si", 0.2493, 0.2485, 0.0811], ["Si", 0.9976, 0.5071, 0.0815], ["Si", 0.2501, 0.7485, 0.0801], ["Si", 0.5013, 0.0001, 0.0785], ["Si", 0.7509, 0.2449, 0.0825], ["Si", 0.5056, 0.4978, 0.0813], ["Si", 0.7449, 0.7501, 0.0805], ["Si", 0.1264, 0.3823, 0.0423], ["Si", 0.3665, 0.1213, 0.0375], ["Si", 0.1221, 0.8748, 0.0384], ["Si", 0.3864, 0.6266, 0.0399], ["Si", 0.6285, 0.367, 0.0409], ["Si", 0.8818, 0.1229, 0.043], ["Si", 0.6288, 0.8735, 0.0349], ["Si", 0.8632, 0.6217, 0.0392], ["Si", 0.9785, 0.2787, 0.0031], ["Si", 0.262, 0.9768, 0.9918], ["Si", 0.9566, 0.783, 0.0021], ["Si", 0.2763, 0.4845, 0.0013], ["Si", 0.4804, 0.2657, 0.0], ["Si", 0.8053, 0.9615, 0.0023], ["Si", 0.4795, 0.7679, 0.9925], ["Si", 0.7605, 0.4682, 0.9951], ["N", 0.7238, 0.1227, 0.6042], ["La", 0.7812, 0.5003, 0.594], ["Sm", 0.3086, 0.6454, 0.8101], ["O", 0.1245, 0.1348, 0.4203], ["O", 0.1065, 0.1895, 0.5438], ["O", 0.7579, 0.4315, 0.656], ["O", 0.4443, 0.24, 0.5348], ["O", 0.2893, 0.2061, 0.6212], ["O", 0.0562, 0.2495, 0.8816], ["N", 0.431, 0.9321, 0.5812], ["N", 0.1294, 0.9634, 0.5958], ["Sm", 0.7828, 0.5346, 0.7123], ["O", 0.6734, 0.2867, 0.869], ["Sm", 0.6792, 0.1365, 0.9159], ["O", 0.1486, 0.6019, 0.6199], ["O", 0.237, 0.5436, 0.9581], ["O", 0.8381, 0.7107, 0.5979], ["O", 0.999, 0.2212, 0.6257], ["O", 0.6301, 0.1776, 0.696], ["Sm", 0.8661, 0.8988, 0.841], ["La", 0.7665, 0.0124, 0.4757], ["O", 0.5025, 0.9867, 0.76], ["N", 0.2225, 0.0003, 0.9439], ["O", 0.0383, 0.516, 0.4562], ["La", 0.6543, 0.6857, 0.7885], ["Sm", 0.8594, 0.2623, 0.8451], ["N", 0.1265, 0.5931, 0.7816], ["Sm", 0.5422, 0.4068, 0.8282], ["O", 0.13, 0.8342, 0.693], ["Sm", 0.8209, 0.2166, 0.6603], ["O", 0.5287, 0.2153, 0.9567], ["O", 0.4573, 0.4854, 0.4569], ["O", 0.7568, 0.7893, 0.8919], ["Sm", 0.9504, 0.0903, 0.5722], ["O", 0.6559, 0.7959, 0.5332], ["N", 0.1686, 0.2585, 0.7559], ["La", 0.6483, 0.9064, 0.5941], ["Sm", 0.4472, 0.1444, 0.4777], ["O", 0.6776, 0.2067, 0.4473], ["N", 0.8849, 0.3826, 0.9803], ["O", 0.2925, 0.1181, 0.8308], ["O", 0.3241, 0.8035, 0.8615], ["O", 0.3934, 0.3433, 0.884], ["O", 0.9032, 0.4983, 0.8892], ["La", 0.0098, 0.7233, 0.6497], ["O", 0.309, 0.0134, 0.5033], ["O", 0.904, 0.9362, 0.5281], ["O", 0.9883, 0.7355, 0.9556], ["O", 0.625, 0.6305, 0.4256], ["Sm", 0.0488, 0.7642, 0.7552], ["O", 0.3593, 0.4508, 0.8069], ["La", 0.4888, 0.5012, 0.9242], ["O", 0.1516, 0.5795, 0.8746], ["Sm", 0.82, 0.6412, 0.9254], ["Sm", 0.4665, 0.8554, 0.5136], ["O", 0.5394, 0.5993, 0.8622], ["O", 0.3812, 0.3786, 0.9868], ["O", 0.5126, 0.961, 0.4504], ["Sm", 0.6599, 0.2173, 0.549], ["O", 0.4521, 0.6988, 0.7667], ["O", 0.3053, 0.2653, 0.4499], ["La", 0.4393, 0.4646, 0.5262], ["Sm", 0.2885, 0.0953, 0.5653], ["La", 0.1299, 0.0577, 0.6591], ["O", 0.663, 0.8771, 0.8239], ["Sm", 0.1969, 0.9404, 0.8286], ["O", 0.5745, 0.9241, 0.6641], ["O", 0.8816, 0.3305, 0.7227], ["N", 0.6778, 0.5316, 0.9578], ["N", 0.6855, 0.4725, 0.7742], ["O", 0.3673, 0.8671, 0.9937], ["O", 0.8723, 0.3644, 0.4284], ["O", 0.0606, 0.8895, 0.8776], ["N", 0.5394, 0.028, 0.8852], ["O", 0.4896, 0.7305, 0.9448], ["La", 0.3617, 0.1654, 0.7532], ["N", 0.8993, 0.0468, 0.6945], ["La", 0.2576, 0.7725, 0.5857], ["Sm", 0.6958, 0.2773, 0.7514], ["O", 0.955, 0.4357, 0.5598], ["La", 0.3672, 0.1389, 0.9028], ["La", 0.978, 0.1279, 0.7552], ["O", 0.6329, 0.4241, 0.554], ["La", 0.7066, 0.9531, 0.716], ["N", 0.3622, 0.6792, 0.5329], ["La", 0.0117, 0.3281, 0.5027], ["La", 0.2071, 0.3268, 0.8276], ["Sm", 0.0565, 0.4324, 0.7445], ["La", 0.0107, 0.0596, 0.9237], ["O", 0.089, 0.7467, 0.5265], ["O", 0.0639, 0.2244, 0.9668], ["O", 0.8466, 0.0832, 0.8781], ["Sm", 0.5968, 0.0655, 0.8173], ["O", 0.8472, 0.192, 0.5208], ["Sm", 0.5571, 0.8169, 0.8817], ["N", 0.237, 0.7896, 0.456], ["O", 0.2096, 0.4411, 0.5315], ["O", 0.9847, 0.381, 0.8071], ["Sm", 0.1264, 0.9216, 0.4944], ["La", 0.378, 0.8424, 0.7246], ["La", 0.0647, 0.4166, 0.9252], ["O", 0.8911, 0.7255, 0.8055], ["O", 0.3318, 0.0504, 0.694], ["La", 0.1971, 0.7542, 0.9154], ["O", 0.7985, 0.0238, 0.9577], ["N", 0.7848, 0.1367, 0.7923], ["Sm", 0.9905, 0.5713, 0.8321], ["O", 0.0182, 0.9494, 0.7943], ["O", 0.5274, 0.2411, 0.7888], ["O", 0.972, 0.6025, 0.7076], ["O", 0.6048, 0.0503, 0.5169], ["O", 0.9828, 0.9758, 0.4497], ["La", 0.138, 0.3847, 0.5959], ["Sm", 0.1988, 0.6208, 0.4927], ["La", 0.8614, 0.7367, 0.5263], ["O", 0.73, 0.733, 0.7233], ["O", 0.2376, 0.8328, 0.776], ["O", 0.7881, 0.7912, 0.4536], ["La", 0.4826, 0.1118, 0.6481]]}, "structure_after_r2scan": {"lattice_angstrom": [[10.88, 0.0, 0.0], [0.0, 10.88, 0.0], [0.0, 0.0, 33.205]], "sites_fractional": [["Si", 0.0257, 0.023, 0.4055], ["Si", 0.2338, 0.2306, 0.4091], ["Si", 0.9769, 0.4725, 0.4135], ["Si", 0.2941, 0.8045, 0.4099], ["Si", 0.4676, 0.9449, 0.4027], ["Si", 0.758, 0.2725, 0.411], ["Si", 0.5193, 0.5261, 0.4146], ["Si", 0.7322, 0.7308, 0.4121], ["Si", 0.1231, 0.3751, 0.3699], ["Si", 0.3795, 0.1203, 0.3692], ["Si", 0.1312, 0.8763, 0.3662], ["Si", 0.3733, 0.6295, 0.3711], ["Si", 0.6225, 0.3842, 0.3692], ["Si", 0.8706, 0.1292, 0.3686], ["Si", 0.6295, 0.8654, 0.3657], ["Si", 0.8759, 0.6216, 0.3719], ["Si", 0.0001, 0.2512, 0.3281], ["Si", 0.2529, 0.0025, 0.3267], ["Si", 0.9998, 0.7475, 0.3294], ["Si", 0.2499, 0.5017, 0.3298], ["Si", 0.5013, 0.2514, 0.3292], ["Si", 0.7503, 0.0001, 0.3279], ["Si", 0.4983, 0.7446, 0.3271], ["Si", 0.7517, 0.5028, 0.3284], ["Si", 0.125, 0.125, 0.2867], ["Si", 0.375, 0.375, 0.2867], ["Si", 0.125, 0.625, 0.2867], ["Si", 0.375, 0.875, 0.2867], ["Si", 0.625, 0.125, 0.2867], ["Si", 0.875, 0.375, 0.2867], ["Si", 0.625, 0.625, 0.2867], ["Si", 0.875, 0.875, 0.2867], ["Si", 0.0, 0.0, 0.2457], ["Si", 0.25, 0.25, 0.2457], ["Si", 0.0, 0.5, 0.2457], ["Si", 0.25, 0.75, 0.2457], ["Si", 0.5, 0.0, 0.2457], ["Si", 0.75, 0.25, 0.2457], ["Si", 0.5, 0.5, 0.2457], ["Si", 0.75, 0.75, 0.2457], ["Si", 0.125, 0.375, 0.2048], ["Si", 0.375, 0.125, 0.2048], ["Si", 0.125, 0.875, 0.2048], ["Si", 0.375, 0.625, 0.2048], ["Si", 0.625, 0.375, 0.2048], ["Si", 0.875, 0.125, 0.2048], ["Si", 0.625, 0.875, 0.2048], ["Si", 0.875, 0.625, 0.2048], ["Si", 0.0, 0.25, 0.1638], ["Si", 0.25, 0.0, 0.1638], ["Si", 0.0, 0.75, 0.1638], ["Si", 0.25, 0.5, 0.1638], ["Si", 0.5, 0.25, 0.1638], ["Si", 0.75, 0.0, 0.1638], ["Si", 0.5, 0.75, 0.1638], ["Si", 0.75, 0.5, 0.1638], ["Si", 0.125, 0.125, 0.1229], ["Si", 0.375, 0.375, 0.1229], ["Si", 0.125, 0.625, 0.1229], ["Si", 0.375, 0.875, 0.1229], ["Si", 0.625, 0.125, 0.1229], ["Si", 0.875, 0.375, 0.1229], ["Si", 0.625, 0.625, 0.1229], ["Si", 0.875, 0.875, 0.1229], ["Si", 0.0044, 0.0, 0.0829], ["Si", 0.2475, 0.2503, 0.0816], ["Si", 0.9954, 0.5068, 0.0821], ["Si", 0.2483, 0.751, 0.0815], ["Si", 0.5006, 0.0008, 0.079], ["Si", 0.7521, 0.2451, 0.0827], ["Si", 0.503, 0.4997, 0.083], ["Si", 0.7442, 0.7501, 0.0811], ["Si", 0.1237, 0.3846, 0.0433], ["Si", 0.3642, 0.1219, 0.0387], ["Si", 0.1198, 0.8737, 0.04], ["Si", 0.3841, 0.6301, 0.0431], ["Si", 0.6233, 0.3679, 0.0438], ["Si", 0.8821, 0.1243, 0.0425], ["Si", 0.6292, 0.8746, 0.036], ["Si", 0.8622, 0.6206, 0.0402], ["Si", 0.9789, 0.2828, 0.0026], ["Si", 0.2606, 0.9756, 0.9949], ["Si", 0.956, 0.7822, 0.0032], ["Si", 0.2722, 0.4932, 0.0047], ["Si", 0.4738, 0.2726, 0.003], ["Si", 0.8072, 0.9572, 0.0037], ["Si", 0.477, 0.7672, 0.996], ["Si", 0.7505, 0.4665, 0.9969], ["N", 0.7356, 0.1195, 0.6034], ["La", 0.7905, 0.512, 0.5927], ["Sm", 0.3209, 0.654, 0.8121], ["O", 0.1246, 0.1294, 0.4189], ["O", 0.1124, 0.1472, 0.5306], ["O", 0.7637, 0.4411, 0.654], ["O", 0.4546, 0.2491, 0.5332], ["O", 0.2964, 0.2222, 0.6209], ["O", 0.079, 0.2278, 0.8792], ["N", 0.4394, 0.9377, 0.581], ["N", 0.14, 0.9645, 0.5964], ["Sm", 0.7983, 0.5487, 0.7107], ["O", 0.6658, 0.2828, 0.8669], ["Sm", 0.6829, 0.1483, 0.9214], ["O", 0.1524, 0.6035, 0.6204], ["O", 0.2394, 0.5525, 0.9608], ["O", 0.8409, 0.7236, 0.5982], ["O", 0.0147, 0.2255, 0.6242], ["O", 0.6319, 0.1862, 0.6952], ["Sm", 0.8736, 0.9119, 0.8402], ["La", 0.7689, 0.0092, 0.4758], ["O", 0.5104, 0.997, 0.7591], ["N", 0.2235, 0.9952, 0.9465], ["O", 0.0368, 0.5146, 0.456], ["La", 0.6672, 0.7068, 0.7869], ["Sm", 0.8748, 0.2727, 0.8488], ["N", 0.1342, 0.6049, 0.7814], ["Sm", 0.5663, 0.4257, 0.8259], ["O", 0.1568, 0.8462, 0.6892], ["Sm", 0.8336, 0.227, 0.6588], ["O", 0.5197, 0.2325, 0.9584], ["O", 0.47, 0.4719, 0.456], ["O", 0.7714, 0.7606, 0.8875], ["Sm", 0.9568, 0.0845, 0.5724], ["O", 0.6674, 0.8019, 0.532], ["N", 0.1862, 0.2496, 0.7516], ["La", 0.6602, 0.9034, 0.5939], ["Sm", 0.4586, 0.1581, 0.4729], ["O", 0.6789, 0.2077, 0.4459], ["N", 0.8759, 0.3834, 0.9842], ["O", 0.3351, 0.1261, 0.8325], ["O", 0.3314, 0.8115, 0.8644], ["O", 0.3274, 0.3515, 0.8974], ["O", 0.9169, 0.4624, 0.8867], ["La", 0.0218, 0.7407, 0.6471], ["O", 0.3274, 0.0203, 0.5004], ["O", 0.9079, 0.9338, 0.5266], ["O", 0.9896, 0.7397, 0.9568], ["O", 0.624, 0.6311, 0.4238], ["Sm", 0.0593, 0.7809, 0.7531], ["O", 0.368, 0.4513, 0.8089], ["La", 0.473, 0.504, 0.9261], ["O", 0.1481, 0.5898, 0.8765], ["Sm", 0.8347, 0.6158, 0.9253], ["Sm", 0.4717, 0.8594, 0.5109], ["O", 0.5245, 0.6027, 0.8657], ["O", 0.3759, 0.3861, 0.9922], ["O", 0.527, 0.9647, 0.4474], ["Sm", 0.6732, 0.2249, 0.5476], ["O", 0.4643, 0.7002, 0.7649], ["O", 0.2882, 0.2736, 0.4512], ["La", 0.4451, 0.4672, 0.5271], ["Sm", 0.3021, 0.108, 0.5629], ["La", 0.1481, 0.067, 0.6598], ["O", 0.6615, 0.8878, 0.8266], ["Sm", 0.2135, 0.9548, 0.8299], ["O", 0.5814, 0.9279, 0.6643], ["O", 0.9021, 0.3475, 0.7201], ["N", 0.6706, 0.5262, 0.9586], ["N", 0.7105, 0.4872, 0.7777], ["O", 0.3677, 0.8688, 0.9976], ["O", 0.8719, 0.3648, 0.4269], ["O", 0.0667, 0.8956, 0.8784], ["N", 0.5431, 0.0319, 0.8929], ["O", 0.4843, 0.727, 0.9488], ["La", 0.3878, 0.1764, 0.7474], ["N", 0.9108, 0.0566, 0.6964], ["La", 0.2752, 0.7819, 0.5889], ["Sm", 0.7161, 0.286, 0.751], ["O", 0.9593, 0.4274, 0.5596], ["La", 0.3632, 0.1377, 0.909], ["La", 0.9915, 0.1382, 0.7559], ["O", 0.6356, 0.4369, 0.5556], ["La", 0.7116, 0.966, 0.7165], ["N", 0.3667, 0.6809, 0.5352], ["La", 0.0285, 0.321, 0.5025], ["La", 0.2244, 0.3171, 0.8265], ["Sm", 0.0821, 0.441, 0.7416], ["La", 0.0139, 0.0559, 0.9257], ["O", 0.0893, 0.752, 0.5269], ["O", 0.0634, 0.2318, 0.9658], ["O", 0.8495, 0.0906, 0.8812], ["Sm", 0.5904, 0.0834, 0.8228], ["O", 0.8566, 0.191, 0.5171], ["Sm", 0.5644, 0.8171, 0.8856], ["N", 0.2534, 0.7959, 0.4578], ["O", 0.2145, 0.4291, 0.5338], ["O", 0.0085, 0.376, 0.8042], ["Sm", 0.1271, 0.9403, 0.4975], ["La", 0.389, 0.8509, 0.7227], ["La", 0.1107, 0.4059, 0.9194], ["O", 0.8963, 0.7391, 0.8005], ["O", 0.347, 0.0551, 0.6909], ["La", 0.1986, 0.7617, 0.9172], ["O", 0.8027, 0.0107, 0.9581], ["N", 0.7972, 0.1392, 0.7926], ["Sm", 0.9898, 0.5761, 0.83], ["O", 0.0321, 0.9632, 0.7944], ["O", 0.5413, 0.2582, 0.7857], ["O", 0.988, 0.62, 0.7044], ["O", 0.609, 0.055, 0.5158], ["O", 0.9819, 0.968, 0.4478], ["La", 0.1448, 0.3972, 0.5992], ["Sm", 0.2004, 0.6224, 0.4946], ["La", 0.8674, 0.7349, 0.5243], ["O", 0.7366, 0.7487, 0.7225], ["O", 0.2531, 0.8444, 0.7758], ["O", 0.7888, 0.7882, 0.4523], ["La", 0.4967, 0.1167, 0.6452]]}, "definitions": "The barrier for holes is the channel's valence edge less the insulator's, and that for electrons is the insulator's conduction edge less the channel's. By our own rule, the glass's valence edge passes over one filled level for every 20 anions, which in oxides usually puts it 0.2 to 0.7 eV under the highest, and with nitrogen can put it further. Its conduction edge passes over up to as many empty levels that are spread over fewer than ten atoms.", "run_times": ["r²SCAN and HSE06 on the channel's crystal in our DFT code (8 atoms): 26 s on 16 vCPUs (Intel Xeon).", "melt, quench and vibrations of the glass with PET-MAD, 6 runs (90 atoms): 851 to 1,238 s each on 4 vCPUs (AMD EPYC, Intel Xeon).", "r²SCAN relaxation of the glass in our DFT code, 6 runs (90 atoms): 146 to 1,116 s each on 16 vCPUs (AMD EPYC, Intel Xeon).", "levels of the glass in our DFT code, once with HSE06 and twice with dielectric-dependent PBE0, 6 runs (90 atoms): 323 to 559 s each on 16 vCPUs (AMD EPYC).", "melt and quench of the insulator on the channel with PET-MAD, 10 runs (207 atoms): 811 to 1,069 s each on 16 vCPUs (AMD EPYC, Intel Xeon).", "r²SCAN relaxation of the stack in our DFT code, 10 runs (207 atoms): 183 to 457 s each on 16 vCPUs (AMD EPYC, Intel Xeon)."]}